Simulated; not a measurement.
{"formula": "Ba2Zn3Al4Sn", "space_group": "P-4m2", "property": "electric field gradients and quadrupole couplings", "method": {"name": "r²SCAN", "program": "dft", "known_error": "In our tests on 74 crystals, 83 quadrupole couplings of various elements lay typically 10% from the measured ones, and within 25% four times in five, though small ones can be far off."}, "notes": ["The gradients are for atoms at rest. Vzz is the tensor's principal value of largest size. A coupling is the size of eQVzz/h, for the isotope's tabulated quadrupole moment Q (Stone, IAEA, INDC(NDS)-0833, 2021). A site's number counts its element's sites in the structure's order.", "Spin–orbit coupling is left out, which can move the gradients at and beside Sn. In our tests it moved some heavy elements' by next to nothing, and Bi's in Bi₂Se₃ by over half."], "caution": "Some of these results are doubtful; see the notes after them.", "values": {"sites": {"Ba": {"Vzz_1e21_V_per_m2": -4.05, "asymmetry": 0.93, "isotope": "137Ba", "quadrupole_coupling_size_MHz": 23.1, "highest_NQR_line_MHz": 13.1}, "Zn1": {"Vzz_1e21_V_per_m2": -5.4, "asymmetry": 0.0, "isotope": "67Zn", "quadrupole_coupling_size_MHz": 15.9, "highest_NQR_line_MHz": 4.78}, "Zn2": {"Vzz_1e21_V_per_m2": -0.34, "asymmetry": 0.49, "isotope": "67Zn", "quadrupole_coupling_size_MHz": 1.02, "highest_NQR_line_MHz": 0.292}, "Al1": {"Vzz_1e21_V_per_m2": -1.9, "asymmetry": 0.0, "Vzz_axis": "along c", "isotope": "27Al", "quadrupole_coupling_size_MHz": 6.73, "highest_NQR_line_MHz": 2.02}, "Al2": {"Vzz_1e21_V_per_m2": -1.94, "asymmetry": 0.0, "Vzz_axis": "along c", "isotope": "27Al", "quadrupole_coupling_size_MHz": 6.87, "highest_NQR_line_MHz": 2.06}, "Al3": {"Vzz_1e21_V_per_m2": 0.88, "asymmetry": 0.95, "Vzz_axis": "at right angles to c", "isotope": "27Al", "quadrupole_coupling_size_MHz": 3.1, "highest_NQR_line_MHz": 0.828}, "Sn": {"Vzz_1e21_V_per_m2": -12.2, "asymmetry": 0.0}}}, "structure": {"cell": {"a": 4.531, "c": 11.352}, "sites": [["Ba", "2g", 0, 0.5, 0.254], ["Zn", "1a", 0, 0, 0], ["Zn", "2g", 0, 0.5, 0.6262], ["Al", "1c", 0.5, 0.5, 0.5], ["Al", "1d", 0, 0, 0.5], ["Al", "2g", 0, 0.5, 0.8594], ["Sn", "1b", 0.5, 0.5, 0]], "relaxed_in": "r²SCAN", "starting_structure": "a calculated one from the Alexandria database"}, "ground_state": {"method": "r²SCAN", "program": "dft", "energy_above_hull_meV_per_atom": 59, "magnetic_order": "none"}, "notes_on_the_results": {"notes": ["By Löwdin's projections, Al1's p orbital along the axis of Vzz holds 0.96 electrons, and the two across it 0.78 each on average; Al2's p orbital along the axis of Vzz holds 0.96 electrons, and the two across it 0.77 each on average; Al3's p orbital along the axis of Vzz holds 0.66 electrons, and the two across it 0.89 each on average. These counts move charge from anions to cations, so they compare only between sites with like neighbours, and to about 0.03 electron. In our tests such counts followed large changes of a gradient, but not always those of about 10%.", "At Ba, Zn1, Zn2 and Sn, a coarser mesh of k-points may change the gradient by up to a quarter, or by 0.04 × 10²¹ V/m² where it is small.", "Where the asymmetry is near 1, Vzz's sign and axis say little."]}, "run_times": {"this_property": ["r²SCAN single point with electric field gradients (10 atoms, 1,620 k-points): 21 s on 16 vCPUs (AMD EPYC).", "r²SCAN single point with electric field gradients (10 atoms, 784 k-points): 47 s on 4 vCPUs (AMD EPYC).", "r²SCAN single point (10 atoms, 384 k-points): 29 s on 4 vCPUs (AMD EPYC).", "Together these used 11 vCPU-minutes."]}}